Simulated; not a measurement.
{"property": "core-level binding energies and their shifts (XPS)", "surface": "bare Al(111)", "species": "What this step leaves on the surface.", "step": "Dissociative adsorption, on bare Al(111): AlMe₂(OiPr) monomer dissociates at its bond to Me", "equation": "AlMe₂(OiPr) → AlMe(OiPr)* + Me*", "notation": "A star marks what is bound to the surface. Me is methyl and OiPr is isopropoxo. AlMe₂(OiPr) arrives as a monomer. Such compounds can form dimers or chains, and the energies leave out what it takes to part those.", "molecules": ["AlMe₂(OiPr), isopropoxodimethylaluminium (DMAI)"], "structure_from": "r²SCAN+rVV10 in our DFT code relaxed it, after a search with a learned potential. In that functional the step's energy is -1.25 eV, where a negative one is downhill. That doesn't show that the step occurs, and the product may have lower forms.", "series": ["Core levels after a step on several surfaces: AlMe₂(OiPr) monomer dissociates at its bond to Me, changing the surface", "Core levels after a step on bare Al(111): a precursor of Al dissociates at its bond to Me, changing the rest of the precursor"], "slab": "The slab was cut from the bulk crystal, with 4 atomic layers. The lowest 2 are held at the bulk's places. Here its cell has 65 Al, 5 C, 13 H and O in all, on 1.10 nm², which makes 0.91 of the added species per nm².", "definition": "A binding energy is the energy that takes one electron out of that atom's core shell, with the other electrons relaxed and the nuclei held, as in the main line of an X-ray photoelectron spectrum (XPS). It counts from the Fermi level. For a shift from a gas, the clean face's work function is added. A shift is this line less the other, so that a positive one is a higher binding energy. Its initial-state part is the change in the depth of the shell's Kohn–Sham level without a hole, and its final-state part is the rest, which is negative where the hole is better screened. Satellites, multiplets and vibrations are left out.", "method": "Plane-wave PAW DFT in VASP 6.6.1, in r²SCAN, RPBE and PBEsol, all on that one structure, with a cutoff of 450 eV, real-space projectors, Gaussian smearing of 0.15 eV, a Γ-centred 3×3 mesh, and the Coulomb kernel cut off across the vacuum. The PAW files are Al_GW, C, H and O. Each energy is the difference of two self-consistent total energies, with and without the hole (ΔSCF). The hole is spherical and has no spin, and the rest of the core is frozen. The runs have no spin. The electron goes to the Fermi level. Our own classical correction, for a charge and its mirror image with the calculated dipole, takes out the repulsion of the hole's periodic images. Charges are Bader's, from critic2, and count the hole's own. They're only a rough guide to a shift, since a hole makes its atom's basin swell, and the border between two atoms of one element moves easily. So a species' gain of Bader electrons overstates what the hole draws from the slab, most of all where its atom is bonded to the surface. A bond here is a distance within about 0.4 Å of the sum of two covalent radii. For H that is 0.3 Å, so a line's fragment may be named without an H that bridges to the surface.", "scale": "The calculation gives only differences, so each functional is made to match one measured line of each element, which no shift depends on: Al 2p3/2 at 72.7 eV from the Fermi level in aluminium (as given by Preobrajenski et al., 2021); O 1s at 539.9 eV in H2O gas (as given by Ozaki et al., 2016); C 1s at 290.84 eV in CH4 gas (as given by Wang and Chong, 2025).", "known_errors": "Our lab check was on faces of metals, clean and with atoms or small molecules. r²SCAN missed 19 measured shifts of the substrate's own top atoms by 0.07 eV on average, or 20% of their mean size (RPBE by 0.06 eV and PBEsol by 0.06 eV), and by 0.1 at most, and had the right sign in 15 of the 15 of 0.2 eV or more. It missed 34 binding energies by 0.20 eV on average, or 0.05% (RPBE by 0.26 eV and PBEsol by 0.27 eV), and by 0.7 at most. In a change of those from one species or surface to another it missed by 0.29 eV, or 23% of the changes' mean size. That met our own marks. It had no case like this one, with such a species on this sort of substrate, so these values' errors may be larger. On the molecules by which we chose the PAW files, r²SCAN's shifts differed on average from those of all-electron PySCF, whose whole core relaxes, by 0.15 eV for Al (6%; 6 molecules; 0.09 eV in the final-state part alone), 0.03 eV for O (2%; 8 molecules; 0.05 eV in the final-state part alone) and 0.05 eV for C (1%; 10 molecules; 0.03 eV in the final-state part alone). In tests on Al, Cu or Ru, a line moved by 0.02 eV on average and 0.07 at most with the holes twice as far apart, at the same coverage (6 holes, in PBEsol); by 0.01 eV on average and 0.02 at most with a finer k-mesh (6 holes, in PBEsol); by 0.04 eV on average and 0.14 at most with a cutoff of 600 eV and exact projectors (6 holes, in r²SCAN). At the top of a tall species the holes' distance moved one by 0.11 eV. No thicker slab of a metal was tested. No shift of a surface species from a free molecule was checked against measurements, and such a one also has the error of the face's vacuum level. The lines are for this coverage, and include the field of the species in the other cells. In three PBEsol tests outside metals, a quarter of the coverage moved a line by 0.14 to 0.37 eV, or 14 to 27% of the species' change to the vacuum level. A line also depends on its structure: bonds 0.02 Å shorter moved one molecule's Hf 4f by 0.22 eV.", "substrate": {"about": "Its own lines are of a hole in a supercell of 64 atoms of the bulk crystal, at the slab's calculated lattice. The scales' crystals have lattices of their own, so even a pure metal's line can differ a little from the one that sets its scale.", "binding_energy_eV": {"Al 2p3/2": {"r²SCAN": 72.65, "RPBE": 72.64, "PBEsol": 72.64}}, "clean_face's_work_function_eV": {"r²SCAN": 4.07, "RPBE": 3.97, "PBEsol": 4.1}, "work_function_with_the_species_in_r²SCAN_eV": 3.59}, "lines": [{"line": "Al 2p3/2", "atom": "Al1", "which_is": "Al in C4H10AlO, bonded to O and C, and to 2 Al of the surface", "atoms_like_it_with_itself": 1, "bond_lengths_ang": {"O": [1.83], "C": [1.95], "surface Al": [2.64, 2.66]}, "height_over_the_clean_face's_outermost_heavy_atom_ang": 2.1, "binding_energy_eV": {"r²SCAN": 72.96, "RPBE": 73.0, "PBEsol": 73.01}, "shifts": [{"from": "the substrate's own line", "eV": {"r²SCAN": 0.31, "RPBE": 0.35, "PBEsol": 0.37}, "initial-state_part_in_r²SCAN_eV": 0.0, "final-state_part_in_r²SCAN_eV": 0.31}, {"from": "free AlMe2(OiPr)'s Al bonded to O and 2 C", "eV": {"r²SCAN": -2.41, "RPBE": -2.38, "PBEsol": -2.26}, "initial-state_part_in_r²SCAN_eV": 1.08, "final-state_part_in_r²SCAN_eV": -3.49}], "in_r²SCAN": {"bader_charge_without_and_with_the_hole_e": [1.4, 0.4], "species'_gain_of_bader_electrons_with_the_hole": 1.8, "correction_for_the_hole's_images_already_included_eV": 0.0}}, {"line": "O 1s", "atom": "O2", "which_is": "O in C4H10AlO, bonded to C and Al, and to Al of the surface", "atoms_like_it_with_itself": 1, "bond_lengths_ang": {"C": [1.46], "Al": [1.83], "surface Al": [1.89]}, "height_over_the_clean_face's_outermost_heavy_atom_ang": 2.1, "binding_energy_eV": {"r²SCAN": 532.23, "RPBE": 532.17, "PBEsol": 532.35}, "shifts": [{"from": "free AlMe2(OiPr)'s O bonded to C and Al", "eV": {"r²SCAN": -0.5, "RPBE": -0.56, "PBEsol": -0.47}, "initial-state_part_in_r²SCAN_eV": 1.95, "final-state_part_in_r²SCAN_eV": -2.45}], "in_r²SCAN": {"bader_charge_without_and_with_the_hole_e": [-1.5, -0.9], "species'_gain_of_bader_electrons_with_the_hole": 1.0, "correction_for_the_hole's_images_already_included_eV": -0.03}}, {"line": "C 1s", "atom": "C3", "which_is": "C in CH3, bonded to 3 H, and to Al of the surface", "atoms_like_it_with_itself": 1, "bond_lengths_ang": {"H": [1.09, 1.09, 1.09], "surface Al": [2.01]}, "height_over_the_clean_face's_outermost_heavy_atom_ang": 2.6, "binding_energy_eV": {"r²SCAN": 283.16, "RPBE": 283.22, "PBEsol": 283.29}, "shifts": [{"from": "free AlMe2(OiPr)'s C bonded to 3 H and Al", "eV": {"r²SCAN": -2.35, "RPBE": -2.38, "PBEsol": -2.29}, "initial-state_part_in_r²SCAN_eV": 0.25, "final-state_part_in_r²SCAN_eV": -2.6}], "in_r²SCAN": {"bader_charge_without_and_with_the_hole_e": [-0.68, -1.34], "species'_gain_of_bader_electrons_with_the_hole": 0.49, "correction_for_the_hole's_images_already_included_eV": -0.03}}, {"line": "C 1s", "atom": "C4", "which_is": "C in C4H10AlO, bonded to H, O and 2 C", "atoms_like_it_with_itself": 1, "bond_lengths_ang": {"H": [1.1], "O": [1.46], "C": [1.51, 1.51]}, "height_over_the_clean_face's_outermost_heavy_atom_ang": 3.1, "binding_energy_eV": {"r²SCAN": 286.88, "RPBE": 286.8, "PBEsol": 286.86}, "shifts": [{"from": "free AlMe2(OiPr)'s C bonded to H, O and 2 C", "eV": {"r²SCAN": -0.95, "RPBE": -1.02, "PBEsol": -0.98}, "initial-state_part_in_r²SCAN_eV": 1.15, "final-state_part_in_r²SCAN_eV": -2.1}], "in_r²SCAN": {"bader_charge_without_and_with_the_hole_e": [0.51, -0.61], "species'_gain_of_bader_electrons_with_the_hole": 0.77, "correction_for_the_hole's_images_already_included_eV": -0.07}}, {"line": "C 1s", "atom": "C5", "which_is": "C in C4H10AlO, bonded to 3 H and Al", "atoms_like_it_with_itself": 1, "bond_lengths_ang": {"H": [1.09, 1.09, 1.09], "Al": [1.95]}, "height_over_the_clean_face's_outermost_heavy_atom_ang": 3.9, "doubt": "With a hole in every cell the work function is under 2 eV, so the species probably draws too many electrons. In one such test, putting the holes twice as far apart cut those by 30%, and the line by 0.11 eV.", "binding_energy_eV": {"r²SCAN": 283.98, "RPBE": 284.02, "PBEsol": 284.08}, "shifts": [{"from": "free AlMe2(OiPr)'s C bonded to 3 H and Al", "eV": {"r²SCAN": -1.53, "RPBE": -1.58, "PBEsol": -1.5}, "initial-state_part_in_r²SCAN_eV": 0.58, "final-state_part_in_r²SCAN_eV": -2.11}], "in_r²SCAN": {"bader_charge_without_and_with_the_hole_e": [-0.73, -1.36], "species'_gain_of_bader_electrons_with_the_hole": 1.12, "correction_for_the_hole's_images_already_included_eV": -0.12}}, {"line": "C 1s", "atom": "C6", "which_is": "C in C4H10AlO, bonded to 3 H and C", "atoms_like_it_with_itself": 2, "bond_lengths_ang": {"H": [1.09, 1.09, 1.09], "C": [1.51]}, "height_over_the_clean_face's_outermost_heavy_atom_ang": 3.9, "doubt": "With a hole in every cell the work function is under 2 eV, so the species probably draws too many electrons. In one such test, putting the holes twice as far apart cut those by 30%, and the line by 0.11 eV.", "binding_energy_eV": {"r²SCAN": 285.48, "RPBE": 285.49, "PBEsol": 285.46}, "shifts": [{"from": "free AlMe2(OiPr)'s C bonded to 3 H and C", "eV": {"r²SCAN": -0.75, "RPBE": -0.8, "PBEsol": -0.77}, "initial-state_part_in_r²SCAN_eV": 0.95, "final-state_part_in_r²SCAN_eV": -1.7}], "in_r²SCAN": {"bader_charge_without_and_with_the_hole_e": [-0.04, -1.1], "species'_gain_of_bader_electrons_with_the_hole": 0.68, "correction_for_the_hole's_images_already_included_eV": -0.14}}, {"line": "Al 2p3/2", "atom": "Al7", "which_is": "surface Al bonded to 9 Al, and to O of the species", "atoms_like_it_with_itself": 1, "bond_lengths_ang": {"Al": "2.78 to 3.00", "species O": [1.89]}, "height_over_the_clean_face's_outermost_heavy_atom_ang": 0.2, "binding_energy_eV": {"r²SCAN": 73.16, "RPBE": 73.17, "PBEsol": 73.15}, "shifts": [{"from": "the substrate's own line", "eV": {"r²SCAN": 0.51, "RPBE": 0.53, "PBEsol": 0.51}, "initial-state_part_in_r²SCAN_eV": 0.41, "final-state_part_in_r²SCAN_eV": 0.1}], "in_r²SCAN": {"bader_charge_without_and_with_the_hole_e": [0.74, -0.49], "correction_for_the_hole's_images_already_included_eV": 0.0}}, {"line": "Al 2p3/2", "atom": "Al8", "which_is": "surface Al bonded to 9 Al, and to Al of the species", "atoms_like_it_with_itself": 2, "bond_lengths_ang": {"Al": "2.76 to 2.97", "species Al": [2.64]}, "height_over_the_clean_face's_outermost_heavy_atom_ang": 0.0, "binding_energy_eV": {"r²SCAN": 72.39, "RPBE": 72.45, "PBEsol": 72.47}, "shifts": [{"from": "the substrate's own line", "eV": {"r²SCAN": -0.26, "RPBE": -0.2, "PBEsol": -0.17}, "initial-state_part_in_r²SCAN_eV": -0.26, "final-state_part_in_r²SCAN_eV": 0.0}], "in_r²SCAN": {"bader_charge_without_and_with_the_hole_e": [-0.07, -1.66], "correction_for_the_hole's_images_already_included_eV": 0.0}}, {"line": "Al 2p3/2", "atom": "Al9", "which_is": "surface Al bonded to 6 Al, and to C of the species", "atoms_like_it_with_itself": 1, "bond_lengths_ang": {"Al": [2.84, 2.85, 2.86, 2.87, 2.9, 2.91], "species C": [2.01]}, "height_over_the_clean_face's_outermost_heavy_atom_ang": 0.6, "binding_energy_eV": {"r²SCAN": 72.55, "RPBE": 72.6, "PBEsol": 72.61}, "shifts": [{"from": "the substrate's own line", "eV": {"r²SCAN": -0.1, "RPBE": -0.05, "PBEsol": -0.03}, "initial-state_part_in_r²SCAN_eV": -0.2, "final-state_part_in_r²SCAN_eV": 0.1}], "in_r²SCAN": {"bader_charge_without_and_with_the_hole_e": [1.0, -0.28], "correction_for_the_hole's_images_already_included_eV": 0.0}}], "agreement_of_the_functionals": {"shifts_whose_sign_they_agree_on": 9, "shifts_whose_sign_they_disagree_on": 0, "other_shifts_within_0.1_eV_of_zero_in_one_or_more": 1, "their_mean_span": "0.08 eV, or 8% of the shifts' mean size"}, "clean_face's_top_atoms'_binding_energies_in_r²SCAN_eV": ["Al bonded to 9 Al, 0.0 Å deep: 72.58", "Al bonded to 12 Al, 2.3 Å deep: 72.63"], "structure": {"about": "In Å, with z along the outward normal. The atoms with lines are numbered, and the rest of the species and the slab's nearest atoms follow.", "cell_ang": [[11.281, 0.0, 0.0], [-5.641, 9.77, 0.0], [0.0, 0.0, 22.0]], "atoms": ["Al1 0.00 0.00 0.00", "O2 -0.01 -1.83 -0.03", "C3 -2.92 2.89 0.42", "C4 -0.03 -2.85 1.00", "C5 -0.01 0.85 1.76", "C6 1.30 -2.87 1.72", "Al7 -0.01 -2.13 -1.91", "Al8 1.48 0.43 -2.14", "Al9 -2.85 2.87 -1.59", "H -3.78 3.47 0.77", "H -2.02 3.34 0.84", "H -3.01 1.88 0.81", "H 0.27 1.90 1.67", "H 0.70 0.38 2.45", "H -1.00 0.81 2.22", "C -1.22 -2.62 1.91", "H -1.29 -3.43 2.64", "H -2.14 -2.60 1.33", "H -1.12 -1.68 2.45", "H -0.16 -3.80 0.47", "H 2.12 -3.03 1.01", "H 1.48 -1.92 2.23", "H 1.33 -3.67 2.45", "Al -1.48 0.43 -2.16", "Al 4.25 0.40 -2.15", "Al 1.43 -4.49 -2.22", "Al 2.83 2.86 -2.15", "Al -1.44 -4.49 -2.19", "Al 2.82 1.21 -4.46", "Al 2.84 -2.05 -2.19", "Al 1.37 -1.24 -4.42", "Al -0.01 1.20 -4.42", "Al -0.01 2.84 -2.16", "Al -1.41 5.27 -2.19", "Al -2.86 -2.06 -2.18", "Al -5.65 2.84 -2.19", "Al -4.27 0.40 -2.18", "Al -0.01 -3.66 -4.46", "Al -1.40 -1.24 -4.41", "Al 1.43 -6.14 -4.45", "Al 4.19 -6.15 -4.44", "Al 2.80 -8.53 -4.44"]}, "run_times": ["the ground state of a slab in VASP, in PBEsol and then RPBE and then r²SCAN (84 atoms): 554 s on 16 vCPUs (Intel Xeon).", "a core hole of a slab in VASP, in PBEsol and then RPBE and then r²SCAN, 9 runs (84 atoms): 455 to 675 s each on 16 vCPUs (AMD EPYC, Intel Xeon)."]}